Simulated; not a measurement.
{"formula": "ZnV2O6", "space_group": "C2/m", "property": "point defect", "of": {"defect": "Cl on O's site", "site": ["O", "4i", 0.3458, 0, 0.8888]}, "method": {"name": "HSE06 supercell at one k-point, with the atoms held where r²SCAN left them after a search in PBEsol, and corrected for its size", "program": "VASP 6.6.1, with our DFT code for the band gap and the permittivities, and pydefect 0.10.1 for the correction", "known_error": "Twenty donors' levels were 0.13 eV from measured ones on average, but the eight deeper than 0.1 eV were 0.3 off and the worst 1.2."}, "notes": ["Charges from +1 to −1 were calculated, in a supercell of 72 atoms whose images lie 9.6 Å apart. There, at one mean-value k-point, away from Γ, VASP relaxed nine defect structures with PBEsol, and then, with r²SCAN, the best at each charge that the defect held. A relaxation stops, often at its first step in the second functional, once it is predicted to gain under 4 meV more in the first or 8 meV in the second, and that gain is counted. One that runs out of steps may have up to 50 meV left. The size correction (after Kumagai and Oba) uses a static permittivity of 10 to 27 by axis. Of three sites it is on the one that is lowest at a charge of +1, by 0.79 and 1.92 eV in PBEsol. Its other charges were started only there, and on another site its levels may differ.", "Only the nearest neighbours are listed, so longer bonds may be left out.", "In such a compound of V, HSE06's gap may be too wide as well as too narrow, and the levels' depths err with it.", "The remaining notes are on the crystal's structure and ground state.", "A measured crystal that otherwise matches it is reported with a distortion to a lower symmetry, which the calculated one lacks.", "In our tests on thirteen oxides of pentavalent V, the gap in r²SCAN was from 13% narrower than the measured one to 30% wider, and more often wider."], "caution": "Some of these results are doubtful; see the notes after them.", "structure": {"cell": {"a": 9.265, "b": 3.477, "c": 6.633, "beta": 110.34}, "sites": [["Zn", "2a", 0, 0, 0], ["V", "4i", 0.1958, 0, 0.6607], ["O", "4i", 0.0379, 0, 0.7276], ["O", "4i", 0.3059, 0, 0.4325], ["O", "4i", 0.3458, 0, 0.8888]], "relaxed_in": "r²SCAN", "starting_structure": "a measured one from the Crystallography Open Database"}, "values": {"host_band_gap_eV": 3.82, "stable_charges": [1, 0], "transition_levels": [{"charges": "+1/0", "above_valence_band_eV": 2.1, "below_conduction_band_eV": 1.72}]}, "ground_state": {"method": "r²SCAN", "program": "our DFT code", "energy_above_hull_meV_per_atom": 4, "magnetic_order": "none"}, "notes_on_the_results": {"notes": ["VASP then ran HSE06 on three of the defect's structures and on the perfect cell, with the atoms held. Those are the states that were stable in r²SCAN or might become so, and the hybrid hasn't tested any other charge. The valence-band top is the perfect cell's highest level, moved by r²SCAN's step from its k-point to the true top, and the gap of 3.8 eV is HSE06's by our DFT code.", "As the Fermi level rises through the gap, the defect's charge goes from +1 to 0. (+1/0) lies 2.10 eV above the valence-band top and 1.72 eV below the conduction-band bottom. No negative state was found to be stable in the gap.", "Counting from the valence-band top, the study from r²SCAN's energies, in the same gap, has (+1/0) at 2.41 eV.", "At a charge of +1, it has 2 Zn at 2.36 to 2.41 Å, 1 V at 2.40 Å and 4 O at 2.80 to 2.86 Å, where O had 1 V at 1.66 Å, 2 Zn at 2.21 Å and 4 O at 2.68 to 2.73 Å. At a charge of 0, with one unpaired electron and 76% of the atoms' spin on one V, it has 1 V at 2.36 Å, 2 Zn at 2.38 to 2.41 Å and 2 O at 2.81 to 2.87 Å, where O had 1 V at 1.66 Å, 2 Zn at 2.21 Å and 2 O at 2.68 to 2.72 Å.", "At a charge of 0, HSE06 leaves a force of 0.8 eV/Å, net of any in the perfect cell, on an atom, so that state might gain up to some tenths of an eV by relaxing.", "At a charge of −1 the extra electrons spread widely from each of the search's usual starting structures that settled in PBEsol, whose conduction band lies too low. So three distorted starting structures were relaxed again at a k-point where that band lies 0.10 eV higher. None gave a settled structure with those electrons localised in the gap. A DX centre isn't ruled out.", "The remaining notes are on the crystal's structure and ground state.", "The crystal's relaxation began in space group C2 with 9 atoms in the primitive cell, and ended within 0.03 Å of the higher symmetry of space group C2/m."]}, "run_times": {"this_property": ["Our DFT code, r²SCAN single point (9 atoms, 108 k-points): 6 s on 4 vCPUs (AMD EPYC).", "Our DFT code, HSE06 single point with band energies (9 atoms, 108 k-points, bands at 5 k-points): 45 s on 16 vCPUs (AMD EPYC).", "Our DFT code, r²SCAN single point with band energies (9 atoms, 240 k-points, bands at 4 k-points): 20 s on 4 vCPUs (Intel Xeon).", "Our DFT code, r²SCAN DFPT Γ-point phonons, permittivity and Born charges with their ground state (9 atoms, 144 k-points, further k-points of its own for the field's response): 17 s on 16 vCPUs (AMD EPYC).", "pydefect, finite-size charge corrections, 12 runs: 2 to 3 s each on 4 vCPUs, summing to 30 s.", "Its runs, timed or not, include those on the perfect crystal, and the semilocal search for the defect's structures."]}}